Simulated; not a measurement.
{"formula": "CaSc4Ga5", "space_group": "P4/mmm", "property": "relaxed structure and formation energy", "method": {"name": "r²SCAN", "program": "dft", "known_error": "On alloys and other crystals with few anions or none in our tests, it missed measured formation enthalpies by 0.05 eV per atom and volumes by 1.5% on average. Its competing phases and elements may have used any of our builds. Put on one zero, their energies agreed within 0.13 meV per atom in nine of ten, but about one magnetic run in fifty ended in another state."}, "notes": ["A learned potential took the relaxation's first steps, and DFT finished it. No distortion of lower symmetry was looked for, except any that an order of spins or orbitals brings, so the crystal may be unstable against one.", "The hull is built from a list of measured and predicted phases of these elements, in the same method. Most of those were relaxed by a learned potential and then loosely by DFT, which in a few left the potential's cell as it was.", "In our tests the cohesive energies of 22 transition metals missed by 0.4 eV per atom on average, and a compound carries its elements' errors in proportion.", "The states at the Fermi level are averaged over about 0.1 eV.", "A label such as Sc1 counts that element's sites, in the structure's order.", "The formation energy is relative to fcc Ca, hcp Sc (ferromagnetic in r²SCAN, unlike the real metal; the moments lower that metal by about 40 meV per Sc atom) and α-Ga.", "Our list of phases has no other structure of this formula, so none was compared."], "structure": {"cell": {"a": 3.41, "c": 16.891}, "sites": [["Ca", "1a", 0, 0, 0], ["Sc", "2g", 0, 0, 0.2111], ["Sc", "2g", 0, 0, 0.4039], ["Ga", "1d", 0.5, 0.5, 0.5], ["Ga", "2h", 0.5, 0.5, 0.1183], ["Ga", "2h", 0.5, 0.5, 0.3083]], "relaxed_in": "r²SCAN", "before_relaxation": {"source": "a calculated one from the Alexandria database", "space_group": "P4/mmm", "cell": {"a": 3.408, "c": 17.177}, "sites": [["Ca", "1a", 0, 0, 0], ["Sc", "2g", 0, 0, 0.2116], ["Sc", "2g", 0, 0, 0.4042], ["Ga", "1d", 0.5, 0.5, 0.5], ["Ga", "2h", 0.5, 0.5, 0.1173], ["Ga", "2h", 0.5, 0.5, 0.3083]]}}, "values": {"formation_energy_eV_per_atom": -0.598, "energy_above_hull_meV_per_atom": 56, "cohesive_energy_eV_per_atom": 3.84, "band_gap_eV": 0.0, "states_at_fermi_level_per_eV_per_atom": 0.52, "unenhanced_sommerfeld_coefficient_mJ_per_K2_per_mol_of_atoms": 1.22, "density_g_per_cm3": 4.81, "volume_Å3_per_atom": 19.64, "magnetic_order": "none", "dimensions_of_bonding": 3, "is_polar": false, "nearest_neighbours_Å": {"Sc–Ga": 2.88, "Ca–Ga": 3.13}, "neighbours": {"Ca": "8 Ga at 3.13 Å, 4 Ca at 3.41 Å and 2 Sc at 3.57 Å", "Sc1": "8 Ga (4 at 2.88 and 4 at 2.92 Å), 5 Sc (1 at 3.26 and 4 at 3.41 Å) and 1 Ca at 3.57 Å", "Sc2": "8 Ga (4 at 2.90 and 4 at 2.91 Å) and 6 Sc (1 at 3.25, 1 at 3.26 and 4 at 3.41 Å)", "Ga1": "8 Sc at 2.91 Å and 2 Ga at 3.24 Å", "Ga2": "4 Sc at 2.88 Å, 4 Ca at 3.13 Å and 1 Ga at 3.21 Å", "Ga3": "8 Sc (4 at 2.90 and 4 at 2.92 Å) and 2 Ga at 3.21 and 3.24 Å"}, "lowest_mixture_of_other_formulas": [{"formula": "ScGa", "space_group": "Cmcm", "share_of_atoms": 0.8, "formation_energy_eV_per_atom": -0.683, "structure_is_from": "the Materials Project"}, {"formula": "CaGa", "space_group": "Cmcm", "share_of_atoms": 0.2, "formation_energy_eV_per_atom": -0.534, "structure_is_from": "the Materials Project"}], "energy_above_that_mixture_meV_per_atom": 56}, "notes_on_the_results": {"notes": ["No lower state came from starting with parallel or opposed spins."]}, "run_times": {"relaxation_and_ground_state": ["The learned potential PET-MAD, first guess at the structure, which DFT may not use (10 atoms): 20 s on 4 vCPUs (AMD EPYC).", "r²SCAN single point, 9 runs (10 atoms): from 9 s (200 k-points, light settings) to 24 s (200 k-points, spin-polarised, light settings) on 4 vCPUs (AMD EPYC), summing to 2.5 min.", "r²SCAN single point, 2 runs (20 atoms, 100 k-points, spin-polarised, light settings): 7 to 11 s each on 16 vCPUs (AMD EPYC).", "r²SCAN relaxation (10 atoms, 256 k-points, 5 steps): 7 s on 16 vCPUs (AMD EPYC).", "r²SCAN single point with band energies (10 atoms, 256 k-points, bands at 126 k-points): 8 s on 16 vCPUs (AMD EPYC).", "Together these used 20 vCPU-minutes."]}}